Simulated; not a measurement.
{"formula": "PdGaF5", "space_group": "Immm", "property": "magnetic ordering temperature, exchange couplings and magnons", "method": {"name": "r²SCAN fit to collinear orders' energies, with a classical Monte Carlo", "program": "The DFT code and UppASD 6.0.2", "known_error": "On insulators in our tests, it came within a quarter of the measured ordering temperature for 8 of 17, and was mostly too high."}, "notes": ["These values belong to the calculated collinear order, which may well not be the real one, and another order would have others.", "The couplings are from the energies of collinear orders, with the relaxed crystal held. 18 runs were made, in cells of up to 28 atoms. The k-meshes have 27 to 63 points.", "The Curie–Weiss temperature is much rougher than an ordering temperature, and can have the wrong sign where couplings compete.", "A coupling's neighbours are the number of such pairs that an atom of its first site has, on average.", "With the same couplings, quantum spins S would have mean-field and Curie–Weiss temperatures (S + 1)/S times as large as these classical ones.", "The remaining notes are on the crystal's structure and ground state.", "r²SCAN can choose the wrong magnetic order, or give one to a crystal that really has none."], "caution": "Some of these results are doubtful; see the notes after them.", "structure": {"cell": {"a": 3.723, "b": 6.388, "c": 7.919}, "sites": [["Pd", "2a", 0, 0, 0], ["Ga", "2c", 0.5, 0.5, 0], ["F", "2d", 0.5, 0, 0.5], ["F", "4h", 0, 0.3008, 0.5], ["F", "4i", 0, 0, 0.2663]], "relaxed_in": "r²SCAN", "starting_structure": "a calculated one from the Alexandria database"}, "values": {"neel_temperature_K": null, "mean_field_temperature_K": 159, "curie_weiss_temperature_K": -192, "model_keeps_the_order": null, "magnon_bandwidth_meV": null, "mean_spins_with_what_they_induce_μB": {"Pd": 2.0}, "chief_couplings": [{"pair": "Pd–Pd", "distance_Å": 3.72, "neighbours": 2, "spins": "opposed", "J_meV": -20.9}, {"pair": "Pd–Pd", "distance_Å": 5.42, "neighbours": 8, "spins": "half opposed", "J_meV": -0.8}, {"pair": "Pd–Pd", "distance_Å": 7.45, "neighbours": 2, "spins": "parallel", "J_meV": -0.32}, {"pair": "Pd–Pd", "distance_Å": 7.55, "neighbours": 8, "spins": "half opposed", "J_meV": -0.05}]}, "ground_state": {"method": "r²SCAN", "program": "dft", "energy_above_hull_meV_per_atom": 54, "magnetic_order": "antiferromagnetic"}, "notes_on_the_results": {"notes": ["They are fitted to E = −Σ J e·e over pairs of unit vectors, so a positive J favours parallel spins. There are 6 couplings, out to 7.6 Å, which take in those of longer bonds. Of the couplings, 2 are too small to tell from none, and taken as none. The fit misses the energies by 0.10 meV per spin, where those energies span 46 meV per spin.", "All of one atom's couplings add up to: Pd +41.2 meV. In such a sum each counts as positive where it favours this order. In the model, parallel spins lie 45 meV per spin above this order, with the structure held.", "Cooled in UppASD, the model ends in a spiral or canted state, 0.04 meV per spin below this order. That gain is 0.2% of the cooled state's energy. In that state the Pd–Pd pairs at 5.42 Å that are parallel in this order have a mean cosine of +0.06, and the Pd–Pd pairs at 5.42 Å that are opposed in this order have a mean cosine of −0.12. The gain is under twice what the fit misses its own energies by, so it doesn't show which state is really lower.", "In a classical Monte Carlo (UppASD) the cooled state orders at 9.6 K, against 159 K in mean field. Since that state isn't the collinear order that was calculated, only the mean-field figure, which is nearly the same for both, is given as a value. Its couplings of over a twentieth of the strongest join the spins only into chains. The Monte Carlo's figure then rests on what little holds the order together, and on the shape of the sample that was simulated, so it isn't given as a value. Whether and where the real crystal orders would also depend on quantum fluctuations and on the anisotropy, which is left out.", "The remaining notes are on the crystal's structure and ground state.", "Without a U, the gap in r²SCAN of a compound with moments on an open d shell can be several times too narrow."]}, "run_times": {"this_property": ["r²SCAN single point, 8 runs (14 atoms, spin-polarised): from 12 s (45 k-points) to 18 s (63 k-points) on 4 vCPUs (Intel Xeon), summing to 1.9 min.", "r²SCAN single point, 10 runs (28 atoms, spin-polarised): from 4 s to 18 s (both of those: 30 k-points) on 16 vCPUs, summing to 1.9 min.", "UppASD, classical Heisenberg Monte Carlo temperature scan with the model's ground state (2 spins and 20 couplings per cell, supercells of some thousands of spins): 84 s on 16 vCPUs (AMD EPYC).", "Together these used 61 vCPU-minutes."]}}